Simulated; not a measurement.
{"formula": "Be", "space_group": "P6_3/mmc", "property": "the phonon spectrum, its stability, and the vibrational entropy and zero-point energy", "method": {"name": "harmonic phonons, starting from the crystal as relaxed in r²SCAN", "program": "dft", "settings": {"functional": "r2SCAN"}, "run_in": "r²SCAN", "by_quantity": ["standard entropy: r²SCAN, harmonic, at 298 K", "heat capacity: r²SCAN, harmonic, at constant volume, at 298 K", "highest phonon at Γ without LO–TO splitting: r²SCAN, harmonic"], "in_general": "Force constants come from frozen waves, after relaxing the crystal again if the functional is another, and the LO–TO splitting from Born charges. Anharmonicity is left out, so a structure that heat keeps stable can have imaginary modes. Soft modes depend strongly on the cell, and therefore on the functional. Nine in ten simple crystals' entropies lie within 6% of measured ones (76 tests; CRC Handbook; Robie and Hemingway, 1995). The DFT code gives the forces and Born charges. Our own scripts find the force constants and frequencies at the calculated wavevectors. phonopy interpolates between them, and the scripts sum over its modes."}, "notes": ["Harmonic phonons with r²SCAN, by frozen waves at 28 distinct wavevectors, interpolated by phonopy from a superlattice that is at least 13 Å across. The electrons are smeared by 0.15 eV, which weakens any anomaly that comes from the Fermi surface.", "Dispersion: every mode's frequency in cm⁻¹ along three lines from Γ, in the reciprocal axes of the conventional cell, up to the wave that doubles the primitive cell. A point with * is interpolated."], "structure": {"cell": {"a": 2.261, "c": 3.571}, "sites": [["Be", "2c", "1/3", "2/3", 0.25]], "relaxed_in": "r²SCAN", "starting_structure": "a measured one from the Crystallography Open Database"}, "values": {"has_no_imaginary_phonon_by_r²SCAN": true, "lowest_optical_phonon_at_Γ_(negative_if_imaginary)_by_r²SCAN_in_cm⁻¹": 474, "highest_phonon_at_Γ_without_the_LO_shift_by_r²SCAN_in_cm⁻¹": 709, "lowest_phonon_among_the_waves_that_double_the_cell_(negative_if_imaginary)_by_r²SCAN_in_cm⁻¹": 367, "most_imaginary_phonon_(negative_or_0_if_there_is_none)_by_r²SCAN_in_cm⁻¹": 0, "top_of_the_phonon_spectrum_by_r²SCAN_in_cm⁻¹": 709, "mean_phonon_frequency_by_r²SCAN_in_cm⁻¹": 519, "ratio_of_the_lowest_phonon_gap's_upper_edge_to_its_lower_(1_if_there_is_no_gap)_by_r²SCAN": 1, "zero-point_energy_by_r²SCAN_in_meV_per_atom": 96.4, "vibrational_entropy_at_298_K_by_r²SCAN_in_J/(K·mol_of_atoms)": 8.6, "harmonic_heat_capacity_at_298_K_by_r²SCAN_in_J/(K·mol_of_atoms)": 15.2}, "notes_on_the_results": {"notes": ["Stability: no mode is imaginary at the wavevectors that were calculated, and the interpolation finds none between them, though it can miss a weak instability to a uniform strain.", "At Γ the optical modes are at 474 (×2) and 709 cm⁻¹. No mode elsewhere is higher.", "On the zone's boundary, where a wave doubles the cell, the lowest mode at each point is 367 cm⁻¹ at A, 415 cm⁻¹ at M and 508 cm⁻¹ at L. The softest moves the atoms mostly perpendicular to c.", "The spectrum has no gap wider than 6 cm⁻¹.", "The mean frequency is 519 cm⁻¹. At 298 K the root-mean-square displacement along one axis, averaged over all directions, is 0.072 Å.", "The zero-point energy is 96.4 meV per atom, and the vibrational free energy, with it, is 88 meV per atom at 298 K, 39 at 600 K and −77 at 1000 K. At 298 K the entropy is 8.6 and the heat capacity at constant volume 15.2 J/(K·mol of atoms), which is 61% of 3R. These leave out anharmonicity, thermal expansion and the electrons' part.", "Along (ζ, 0, 0), ζ = 0: 0 (×3), 474 (×2), 709; ζ = 1/8*: 178, 181, 256, 490, 509, 701; ζ = 1/4*: 304, 309, 458, 530, 555, 675; ζ = 3/8*: 383, 397, 575, 579, 604, 631; ζ = 1/2: 415, 439, 595, 600, 623, 631.", "Along (ζ, ζ, 0), ζ = 0: as above; ζ = 1/6: 320, 335, 467, 567, 587, 660; ζ = 1/4*: 436, 449, 506, 594, 613, 656; ζ = 1/3: 521 (×2), 532 (×2), 566, 669; ζ = 1/2: 415, 439, 595, 600, 623, 631.", "Along (0, 0, ζ), ζ = 0: as above; ζ = 1/8*: 111 (×2), 163, 471 (×2), 694; ζ = 1/4*: 212 (×2), 305, 453 (×2), 655; ζ = 3/8*: 298 (×2), 418 (×2), 419, 596; ζ = 1/2: 367 (×4), 515 (×2)."]}, "run_times": {"this_calculation": ["r²SCAN single point (2 atoms, 21,600 k-points): 3 s on 4 vCPUs (AMD EPYC).", "r²SCAN single point, 48 runs: from 6 s (2 atoms, 21,600 k-points) to 34 s (12 atoms, 3,600 k-points) on 16 vCPUs, summing to 15 min.", "phonopy, phonon spectrum and thermal properties from given force constants (2 atoms): 2 s on 4 vCPUs (Intel Xeon).", "phonopy, phonon dispersion from given force constants (2 atoms): 1 s on 4 vCPUs (Intel Xeon).", "Together these used 4.1 vCPU-hours."]}}